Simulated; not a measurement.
{"formula": "GeSi", "crystal": "ordered SiGe", "space_group": "F-43m", "property": "how much a point defect lowers the lattice thermal conductivity", "of": {"defect": "Ni on Si's site", "site": "4c (0.25, 0.25, 0.25)", "charge": 0, "unpaired_electrons": 0, "guest's_distance_from_that_site_in_r²SCAN_Å": 0.17, "masses_amu": {"Ni": 58.7, "Si": 28.1}, "1e20_per_cm3_as_percent_of_the_atoms": 0.21}, "series": ["Defects on Si's site in ordered SiGe, at a charge of 0, as scatterers of heat", "Ni on Si's site in ordered SiGe, at each charge, as a scatterer of heat", "Ni on Si's site in different crystals, at a charge of 0, as a scatterer of heat"], "method": {"programs": "VASP 6.6.1 for the forces, phono3py 4.13 for three-phonon scattering and the Boltzmann equation, FourPhonon 1.3 for four-phonon scattering, and our own scripts for the sum over the three lowest branches, isotope scattering (by Tamura's formula), relaxations, force constants and T-matrix", "steps": ["The defect's spin and starting structure were taken from a separate search of ours in VASP, among several structures. By that search's energies in r²SCAN, set against HSE06's band edges, this is its stable charge for Fermi levels from 0 to 0.57 eV above the valence-band top, in a gap of 1.09 eV.", "It was relaxed in r²SCAN in supercells of 64 and 216 sites, and from r²SCAN's structure in HSE06 and in PBEsol in 64, each at that method's own lattice constants. Since one k-point can distort a defect in the small supercell, r²SCAN relaxed it there with 4 symmetric ones, and the force that one alone then leaves was taken out of the other two methods' relaxations. Its distances and stretching constants are given for the large supercell in r²SCAN, and for the small one in the other two.", "In each of those, force constants were calculated for the guest and its first neighbours, and for any far-moved or spin-bearing atoms and their neighbours, by moves of ±0.02 Å, with symmetry used for equivalent atoms. In r²SCAN's small supercell that was done for the nearest 17 atoms, out to about the second neighbours, and every method takes the outer ones' part from there. HSE06 and PBEsol take the change from the small supercell to the large one from r²SCAN. Further out, to about 11 Å, the change in the force constants comes from the defect's strain and the pure crystal's third-order constants.", "Each phonon's rate of scattering is the T-matrix's, which holds to all orders for one defect in an endless crystal (after Mingo and others, 2010). It's averaged over the defect's orientations, multiplied by the concentration, and added to the phonon's other rates. A rate that is given for a frequency is a weighted mean over the phonons within about 12% of it, each scaled to it as the fourth power (or within about 20% and as the square, for the pure crystal's). So near a sharp resonance it can be far from the rate at that very frequency. Mass and bonds interfere, so their separate parts don't add up to the whole. A resonance here is a frequency at which one scattering channel's phase shift rises through an odd multiple of π/2, where that channel scatters as strongly as it can. It may be sharp or very broad, and is counted only if the shift goes on by at least 0.1π before it falls back. The shifts are found with the crystal's spectrum smoothed over about 0.2% of its highest frequency, so a resonance that needs a sharper feature of that spectrum, such as a flat band's edge, isn't counted. In 200 tests on coarser grids of frequencies and wavevectors, 96% gave the same result within 3%. In the others the lowest resonance moved by up to 60%, or was found on only one grid.", "The pure crystal was relaxed in each method, at 0 K and with no thermal expansion. HSE06's was relaxed in r²SCAN with the hybrid's change in the forces and stress added, as found in a supercell of 64 atoms.", "Its harmonic force constants come from moving each atom by ±0.02 Å, in r²SCAN in a supercell of 216 atoms. HSE06's and PBEsol's are those, plus the method's own difference from r²SCAN in 64 atoms. Each supercell has one k-point, away from Γ, and a cutoff of 420 eV. The host's Ge has its d shell in the PAW core. The dipoles' long-range part has VASP's Born charges in PBEsol, and the electronic permittivity in r²SCAN from our DFT code.", "Its third- and fourth-order constants were fitted to the forces in small, randomly shaken supercells, in r²SCAN and in PBEsol. HSE06 has no fit of its own. It takes r²SCAN's, with the third order multiplied by 1.01, the ratio of the two methods' cubic forces in one shaken supercell.", "The conductivity is the lattice's alone, with three-phonon, four-phonon and natural isotope scattering, and is a mean over directions unless one is named. Relaxation times were summed over a mesh of 29,791 wavevectors, except in the three lowest branches, which our own script summed over 6,000 distinct ones that crowd towards Γ. There the three- and four-phonon rates are interpolated, with the three-phonon ones near Γ calculated on meshes two and four times as fine. For longer waves than were calculated, both are taken to fall as the square of the frequency. What the full solution of the Boltzmann equation adds to the relaxation times' result was taken from a mesh of 9,261 wavevectors, and the tunnelling between branches was added."], "known_error": "This method missed our pass mark against measurements at 300 K. For 11 impurities that give few free carriers, r²SCAN's added thermal resistivity is typically off by a factor of 1.6, either way, where the mark was 1.5. The worst three are off by 2.5 to 3, and the conductivity itself typically by 22%. Of 21 pairs of their samples that differ clearly, 15 are in the right order. A twelfth impurity gave no result. The change in the force constants is cut off beyond the nearest atoms, in every method alike. Against r²SCAN's own forces for a frozen sound wave, on ten dopants, that put the bonds' part of the scattering off by about 10% in the middle of the acoustic band, and by a typical factor of 1.5 (2.7 at worst) at the lowest frequencies tested, either way. Against published calculations of 12 defects, r²SCAN's added resistivity is within 40% for nine. For three shallow dopants it's about two to four times smaller than theirs, which we haven't explained."}, "results": {"r²SCAN": {"mean_conductivity_at_300_K_W_per_m_K": {"pure": 128, "1e17 per cm³": 124, "1e18 per cm³": 107, "1e19 per cm³": 66.8, "1e20 per cm³": 24.1, "1e21 per cm³": 6.2}, "defects_per_cm3_that_lower_it_by": {"a tenth": 4.7e+17, "half": 1.1e+19}, "with_1e20_defects_per_cm3": {"fall_at_300_K_percent": 81, "added_thermal_resistivity_at_300_K_m_K_per_kW": 34, "conductivity_at_300_K_with_part_of_the_scattering_W_per_m_K": {"the change of mass alone": 105, "the change of the bonds alone": 25.4}, "other_conductivities_W_per_m_K": {"at 200 K": {"pure": 194, "with_defects": 29.6}, "at 400 K": {"pure": 95.0, "with_defects": 21.1}, "at 600 K": {"pure": 61.1, "with_defects": 17.2}, "with boundaries that limit free paths to 20 nm, at 300 K": {"pure": 10.5, "with_defects": 6.87}, "with boundaries that limit free paths to 100 nm, at 300 K": {"pure": 29.5, "with_defects": 12.3}, "with boundaries that limit free paths to 1000 nm, at 300 K": {"pure": 73.1, "with_defects": 16.4}}, "below_which_half_of_the_heat_is_carried_by_relaxation_times_at_300_K": {"frequency_THz": {"pure": 2.1}, "free_path_nm": {"pure": 780}}, "mean_scattering_rates_of_phonons_at_300_K_per_ns": {"0.5 THz": {"by_the_defects": 2.3, "by_their_mass_alone": 0.0017, "by_their_bonds_alone": 2.3, "in_the_pure_crystal": 0.74}, "1 THz": {"by_the_defects": 590, "by_their_mass_alone": 0.031, "by_their_bonds_alone": 600, "in_the_pure_crystal": 1.9}, "1.5 THz": {"by_the_defects": 150, "by_their_mass_alone": 0.19, "by_their_bonds_alone": 120, "in_the_pure_crystal": 2.6}, "2 THz": {"by_the_defects": 84, "by_their_mass_alone": 0.94, "by_their_bonds_alone": 100, "in_the_pure_crystal": 4.0}, "3 THz": {"by_the_defects": 100, "by_their_mass_alone": 11, "by_their_bonds_alone": 85, "in_the_pure_crystal": 22}, "4 THz": {"by_the_defects": 93, "by_their_mass_alone": 6.3, "by_their_bonds_alone": 88, "in_the_pure_crystal": 33}}}, "lowest_resonance": {"frequency_THz": 0.97}, "the_guest's_neighbours": [{"to": "1 Ge", "distance_Å": 2.27, "stretching_constant_eV_per_Å2": 7.9}, {"to": "1 Ge", "distance_Å": 2.28, "stretching_constant_eV_per_Å2": 7.1}, {"to": "2 Ge", "distance_Å": 2.32, "stretching_constant_eV_per_Å2": 5.5}], "Si's_neighbours_in_the_pure_crystal": [{"to": "4 Ge", "distance_Å": 2.4, "stretching_constant_eV_per_Å2": 7.3}], "principal_stiffnesses_against_moving_that_atom_alone_eV_per_Å2": {"Ni": [8.8, 8.9, 14.5], "Si in the pure crystal": [13.1, 13.1, 13.1]}}, "HSE06": {"no_result": "Set in the endless crystal, the defect's force constants in HSE06 leave one distortion unstable, though the supercell showed no clear instability. So it lies too near an instability for harmonic scattering rates."}, "PBEsol": {"no_result": "By the symmetry of its structure in PBEsol, some of the guest's principal stiffnesses should be equal, but they came out 52% apart. So the force constants that PBEsol takes from r²SCAN don't fit that structure, and no values are given."}}, "agreement": "Fewer than two methods gave a result, so there's nothing to compare.", "structure": {"host": {"cell_in_Å": {"r²SCAN": {"a": 5.553}, "HSE06": {"a": 5.546}, "PBEsol": {"a": 5.56}}, "sites_in_r²SCAN": [["Ge", "4a", 0.0, 0.0, 0.0], ["Si", "4c", 0.25, 0.25, 0.25]], "starting_structure": "a calculated one from the Materials Project"}, "the_guest's_place_in_r²SCAN_as_fractions_of_the_cell": [0.279, 0.254, 0.246], "nearby_atoms_in_r²SCAN_in_Å_from_the_guest_with_x_along_a_and_y_in_the_plane_of_a_and_b": [["Ni", 0.0, 0.0, 0.0], ["Ge", 1.12, 1.4, -1.4], ["Ge", 1.03, -1.44, 1.44], ["Ge", -1.45, -1.33, -1.22], ["Ge", -1.45, 1.23, 1.33], ["Si", 2.55, -0.04, 2.75], ["Si", 2.55, -2.75, 0.04], ["Si", 2.59, 2.75, -0.03], ["Si", 2.59, 0.03, -2.75], ["Si", -0.14, -2.75, -2.71], ["Si", -0.14, 2.71, 2.75], ["Si", -2.87, -0.01, -2.7], ["Si", -2.87, 2.71, 0.01], ["Si", -0.13, 2.82, -2.82], ["Si", -2.91, -2.78, 0.04], ["Si", -2.91, -0.04, 2.78], ["Si", -0.18, -2.87, 2.87]]}, "notes": {"on all the methods": ["These values are for this defect alone, spread at random, with no clusters or precipitates. The higher concentrations may be far more than the crystal can dissolve.", "Spin–orbit coupling is left out.", "In r²SCAN, the added resistivity at 1e20 per cm³ changes by 1.4% without the finest mesh of wavevectors, by relaxation times, and by 13% if the second neighbours' own force constants come from the strain alone.", "The real material's atoms are disordered, which scatters phonons strongly. This ordered model conducts much better, so a defect lowers its conductivity by a larger share.", "The pure crystal's own force constants and scattering rates were calculated once beforehand, in 105 core-hours, which the runs below leave out."]}, "run_times": ["r²SCAN relaxation in VASP, 8 runs (64 to 216 atoms): 684 to 5,438 s each on 32 vCPUs (AMD EPYC, Intel Xeon).", "r²SCAN relaxation in VASP (64 atoms): 247 s on 16 vCPUs (AMD EPYC).", "r²SCAN force constants in VASP, 3 runs (64 atoms): 407 to 3,040 s each on 16 vCPUs (AMD EPYC, Intel Xeon).", "the change in the force constants, and the supercell's stability, 7 runs: 1 to 2 s each on 4 vCPUs (AMD EPYC, Intel Xeon).", "r²SCAN force constants in VASP, 4 runs (216 atoms): 1,804 to 6,178 s each on 32 vCPUs (AMD EPYC).", "the T-matrix, and the Boltzmann equation in phono3py, 2 runs: 438 to 440 s each on 16 vCPUs (Intel Xeon).", "the scattering's phase shifts, for any resonances, 2 runs: 80 to 104 s each on 16 vCPUs (AMD EPYC).", "HSE06 relaxation in VASP, 2 runs (64 atoms): 1,417 to 1,528 s each on 16 vCPUs (AMD EPYC, Intel Xeon).", "HSE06 force constants in VASP, 2 runs (64 atoms): 3,357 to 4,657 s each on 16 vCPUs (AMD EPYC).", "the T-matrix, and the Boltzmann equation in phono3py, with no result: 36 s on 16 vCPUs (AMD EPYC).", "PBEsol relaxation in VASP, 2 runs (64 atoms): 85 to 91 s each on 16 vCPUs (AMD EPYC).", "PBEsol force constants in VASP, 2 runs (64 atoms): 213 to 225 s each on 16 vCPUs (AMD EPYC, Intel Xeon)."]}